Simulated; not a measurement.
{"formula": "CsNaMnBr4", "space_group": "P2_1/m", "property": "relaxed structure and formation energy", "method": {"name": "r²SCAN+U+rVV10 (U = 1.7 eV on Mn)", "program": "dft", "known_error": "On oxides and halides with a U in our tests, it missed measured formation enthalpies by 0.03 eV per atom and volumes by 2% on average. Its competing phases and elements may have used any of our builds. Put on one zero, their energies agreed within 0.13 meV per atom in nine of ten, but about one magnetic run in fifty ended in another state."}, "notes": ["A learned potential took the relaxation's first steps, and DFT finished it. No distortion of lower symmetry was looked for, except any that an order of spins or orbitals brings, so the crystal may be unstable against one.", "The hull is built from a list of measured and predicted phases of these elements, in the same method. Most of those were relaxed by a learned potential and then loosely by DFT, which in a few left the potential's cell as it was.", "The energies of the metals with a U, and of O₂, F₂ and Cl₂, each have a shift that is fitted to measured formation enthalpies.", "A label such as Br1 counts that element's sites, in the structure's order.", "The formation energy is relative to bcc Cs, bcc Na, Mn's fitted energy and solid Br₂.", "Our list of phases has no other structure of this formula, so none was compared.", "In our tests on five chlorides and bromides, the gap in r²SCAN with a U was up to 1.5 eV too narrow.", "r²SCAN+U+rVV10 can choose the wrong magnetic order, or give one to a crystal that really has none."], "structure": {"cell": {"a": 6.883, "b": 7.466, "c": 9.676, "beta": 108.58}, "sites": [["Cs", "2e", 0.2391, 0.25, 0.0589], ["Na", "2e", 0.1961, 0.25, 0.5373], ["Mn", "2e", 0.7812, 0.25, 0.6748], ["Br", "2e", 0.5334, 0.25, 0.4254], ["Br", "2e", 0.6271, 0.25, 0.8757], ["Br", "4f", 0.0335, -0.0047, 0.7127]], "relaxed_in": "r²SCAN+U+rVV10 (U = 1.7 eV on Mn)", "before_relaxation": {"source": "a calculated one from the Alexandria database", "space_group": "P2_1/m", "cell": {"a": 7.145, "b": 7.792, "c": 9.832, "beta": 107.4}, "sites": [["Cs", "2e", 0.2502, 0.25, 0.0642], ["Na", "2e", 0.1754, 0.25, 0.5252], ["Mn", "2e", 0.7778, 0.25, 0.6802], ["Br", "2e", 0.5316, 0.25, 0.4424], ["Br", "2e", 0.6465, 0.25, 0.8878], ["Br", "4f", 0.0186, 0.0054, 0.7102]]}}, "values": {"formation_energy_eV_per_atom": -1.613, "energy_above_hull_meV_per_atom": 74, "band_gap_eV": 4.12, "gap_is_direct": true, "least_direct_gap_eV": 4.12, "density_g_per_cm3": 3.74, "volume_Å3_per_atom": 33.67, "magnetic_order": "antiferromagnetic", "kind_of_order_is_decided_in_this_method": true, "net_moment_μB_per_formula_unit": 0.0, "dimensions_of_bonding": 3, "is_polar": false, "nearest_neighbours_Å": {"Mn–Br": 2.47, "Na–Br": 2.86, "Cs–Br": 3.48}, "neighbours": {"Cs": "9 Br at 3.48 to 4.02 Å and 1 Mn at 4.04 Å", "Na": "6 Br (5 at 2.86 to 3.04 and 1 at 3.65 Å) and 1 Mn at 3.51 Å [NaBr₆ trigonal prism; 2 more Br at 4.14 Å]", "Mn": "4 Br (1 at 2.47, 1 at 2.49 and 2 at 2.52 Å) [MnBr₄ tetrahedron, angles 98 to 115°]", "Br1": "1 Mn at 2.47 Å, 1 Na at 2.86 Å and 1 Cs at 3.48 Å", "Br2": "1 Mn at 2.49 Å, 4 Cs (1 at 3.65, 2 at 3.85 and 1 at 4.02 Å) and 1 Na at 3.65 Å", "Br3": "1 Mn at 2.52 Å, 2 Na at 2.99 and 3.04 Å and 2 Cs at 3.72 and 3.79 Å"}, "lowest_mixture_of_other_formulas": [{"formula": "CsMnBr3", "space_group": "P6_3/mmc", "share_of_atoms": 0.714, "formation_energy_eV_per_atom": -1.643, "structure_is_from": "the Materials Project"}, {"formula": "NaBr", "space_group": "Fm-3m", "share_of_atoms": 0.286, "formation_energy_eV_per_atom": -1.8, "structure_is_from": "the Materials Project"}], "energy_above_that_mixture_meV_per_atom": 74}, "notes_on_the_results": {"notes": ["Through its 6 Br, Na shares edges with 2 Na and 2 Mn, and corners with 2 Mn. Through its 4 Br, Mn shares edges with 2 Na, and corners with 2 Na. That count leaves out Cs.", "Occupations of the d shells' natural orbitals, out of 1 for each spin, with U = 1.7 eV on Mn: Mn, majority 1.00 × 3, 0.99 × 2 and minority 0.08 × 3, 0.04 × 2.", "The band gap is direct, at Γ."]}, "run_times": {"relaxation_and_ground_state": ["The learned potential PET-OMat, first guess at the structure, which DFT may not use (14 atoms): 11 s on 4 vCPUs (AMD EPYC).", "r²SCAN+U+rVV10 single point, 11 runs (spin-polarised): from 8 s (28 atoms, 9 k-points, light settings) to 53 s (14 atoms, 90 k-points) on 16 vCPUs, summing to 2.8 min.", "r²SCAN+U+rVV10 single point, 6 runs (14 atoms, 18 k-points, spin-polarised, light settings): 19 to 38 s each on 4 vCPUs (Intel Xeon), summing to 3.0 min.", "r²SCAN+U+rVV10 relaxation (14 atoms, 24 k-points, spin-polarised, 8 steps): 27 s on 16 vCPUs (Intel Xeon).", "r²SCAN+U+rVV10 single point with band energies, 2 runs (14 atoms, 90 k-points, spin-polarised): 26 s (bands at 5 k-points) and 2.0 min (bands at 73 k-points) on 16 vCPUs (Intel Xeon).", "Together these used 1.7 vCPU-hours."]}}